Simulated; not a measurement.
{"formula": "LiRhAl2", "space_group": "Fm-3m", "property": "relaxed structure and formation energy", "method": {"name": "r²SCAN", "program": "dft", "known_error": "On alloys and other crystals with few anions or none in our tests, it missed measured formation enthalpies by 0.05 eV per atom and volumes by 1.5% on average. Its competing phases and elements may have used one too. Put on one zero, their energies agreed within 0.13 meV per atom in nine of ten, but about one magnetic run in fifty ended in another state."}, "notes": ["A learned potential took the relaxation's first steps, and DFT finished it. No distortion of lower symmetry was looked for, except any that an order of spins or orbitals brings, so the crystal may be unstable against one.", "The hull is built from a list of measured and predicted phases of these elements, in the same method. Most of those were relaxed by a learned potential and then loosely by DFT, which in a few left the potential's cell as it was.", "In our tests the cohesive energies of 22 transition metals missed by 0.4 eV per atom on average, and a compound carries its elements' errors in proportion.", "The states at the Fermi level are averaged over about 0.1 eV.", "The formation energy is relative to bcc Li, fcc Rh and fcc Al.", "Our list of phases has no other structure of this formula, so none was compared."], "values": {"formation_energy_eV_per_atom": -0.743, "energy_above_hull_meV_per_atom": 0, "cohesive_energy_eV_per_atom": 4.29, "band_gap_eV": 0.0, "states_at_fermi_level_per_eV_per_atom": 0.35, "unenhanced_sommerfeld_coefficient_mJ_per_K2_per_mol_of_atoms": 0.82, "density_g_per_cm3": 5.05, "volume_Å3_per_atom": 13.45, "magnetic_order": "none", "dimensions_of_bonding": 3, "is_polar": false, "nearest_neighbours_Å": {"Li–Al": 2.6, "Rh–Al": 2.6}, "neighbours": {"Li": "8 Al at 2.60 Å and 6 Rh at 3.00 Å", "Rh": "8 Al at 2.60 Å and 6 Li at 3.00 Å", "Al": "4 Rh at 2.60 Å, 4 Li at 2.60 Å and 6 Al at 3.00 Å"}, "lowest_mixture_of_other_formulas": [{"formula": "LiRh2Al3", "space_group": "P-3m1", "share_of_atoms": 0.696, "formation_energy_eV_per_atom": -0.883, "structure_is_by_analogy": true}, {"formula": "Li5Al4", "space_group": "P-3m1", "share_of_atoms": 0.241, "formation_energy_eV_per_atom": -0.198, "structure_is_by_analogy": true}, {"formula": "Rh2Al5", "space_group": "P6_3/mmc", "share_of_atoms": 0.062, "formation_energy_eV_per_atom": -0.797, "structure_is_from": "the Materials Project"}], "energy_above_that_mixture_meV_per_atom": -30}, "measured": ["Measured at an unlisted temperature: a = 5.977 Å (Czybulka et al., Journal of the Less-Common Metals 161, 303, 1990; COD 1523431). The relaxed volume is 0.8% larger.", "Measured: volume 13.35 Å³/atom (diffraction)."], "structure": {"cell": {"a": 5.993}, "sites": [["Li", "4a", 0, 0, 0], ["Rh", "4b", 0.5, 0.5, 0.5], ["Al", "8c", 0.25, 0.25, 0.25]], "relaxed_in": "r²SCAN", "before_relaxation": {"source": "a measured one from the Crystallography Open Database", "space_group": "Fm-3m", "cell": {"a": 5.977}, "sites": [["Li", "4a", 0, 0, 0], ["Rh", "4b", 0.5, 0.5, 0.5], ["Al", "8c", 0.25, 0.25, 0.25]]}}, "notes_on_the_results": {"notes": ["The relaxed crystal is itself among the listed phases, one from the Materials Project, and the Materials Project or the COD lists a sample in its space group.", "No lower state came from starting with parallel or opposed spins."]}, "run_times": {"relaxation_and_ground_state": ["r²SCAN single point, 7 runs: from 3 s (4 atoms, 6×6×6 k-mesh, spin-polarised) to 10 s (8 atoms, 432 k-points, spin-polarised, light settings) on 4 vCPUs (AMD EPYC), summing to 36 s.", "r²SCAN relaxation, 2 runs (4 atoms): 4 s (9×9×9 k-mesh, 5 steps) and 10 s (16×16×16 k-mesh, 4 steps) on 4 vCPUs (AMD EPYC).", "r²SCAN single point with band energies (4 atoms, 9×9×9 k-mesh, bands at 145 k-points): 5 s on 4 vCPUs (AMD EPYC).", "Together these used 3.7 vCPU-minutes."]}}